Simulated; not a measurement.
{"formula": "C13H14O4", "space_group": "P-1", "property": "relaxed structure and formation energy", "method": {"name": "r²SCAN+rVV10", "program": "dft", "known_error": "On molecular and organic crystals with hydrogen in our tests, none with a Hubbard U, it put 14 formation energies 0.1 eV per atom below their measured enthalpies, and made volumes 5% too small, on average. Its competing phases and elements may have used any of our builds. Put on one zero, their energies agreed within 0.13 meV per atom in nine of ten, but about one magnetic run in fifty ended in another state."}, "notes": ["The hull is built from a list of measured and predicted phases of these elements, in the same method. Most of those were relaxed by a learned potential and then loosely by DFT, which in a few left the potential's cell as it was.", "The formation energy leaves out zero-point energy, which matters with so much hydrogen.", "The cohesive energy is relative to free atoms, and not to free molecules.", "An organic compound can lie far above the hull and still keep, since its bonds change only over high barriers.", "The groups are judged by their atoms' distances, and leave out bonds to metals.", "A label such as C1 counts that element's sites, in the structure's order.", "The formation energy is relative to graphite, H₂ molecules and O₂ molecules.", "Our list of phases has no other structure of this formula, so none was compared.", "In a crystal of molecules, the gap in r²SCAN+rVV10 was typically 35 to 45% narrower than by G₀W₀ in our tests."], "structure": {"cell": {"a": 7.075, "b": 7.94, "c": 10.933, "alpha": 87.85, "beta": 79.92, "gamma": 74.83}, "sites": [["C", "2i", 0.0038, 0.3317, 0.1515], ["C", "2i", 0.0262, 0.1767, 0.8396], ["C", "2i", 0.0574, 0.9507, 0.6719], ["C", "2i", 0.1005, 0.6476, 0.5867], ["C", "2i", 0.1547, 0.0167, 0.7669], ["C", "2i", 0.159, 0.3637, 0.1089], ["C", "2i", 0.183, 0.711, 0.7959], ["C", "2i", 0.1845, 0.7634, 0.6555], ["C", "2i", 0.3504, 0.568, 0.818], ["C", "2i", 0.3555, 0.0436, 0.7057], ["C", "2i", 0.3949, 0.7615, 0.5865], ["C", "2i", 0.4853, 0.4458, 0.8348], ["C", "2i", 0.4954, 0.871, 0.6534], ["H", "2i", 0.0104, 0.2874, 0.776], ["H", "2i", 0.0648, 0.0245, 0.586], ["H", "2i", 0.1024, 0.2057, 0.912], ["H", "2i", 0.0973, 0.0445, 0.29], ["H", "2i", 0.1205, 0.4105, 0.5463], ["H", "2i", 0.1695, 0.8682, 0.0211], ["H", "2i", 0.2948, 0.3938, 0.0688], ["H", "2i", 0.3295, 0.1407, 0.6327], ["H", "2i", 0.378, 0.8121, 0.4933], ["H", "2i", 0.3764, 0.106, 0.4099], ["H", "2i", 0.4217, 0.0978, 0.7731], ["H", "2i", 0.3925, 0.661, 0.1477], ["H", "2i", 0.4449, 0.2053, 0.2703], ["H", "2i", 0.4866, 0.6273, 0.5753], ["O", "2i", 0.0306, 0.2922, 0.4756], ["O", "2i", 0.1657, 0.8409, 0.1089], ["O", "2i", 0.1903, 0.8704, 0.8537], ["O", "2i", 0.1837, 0.4809, 0.5951]], "relaxed_in": "r²SCAN+rVV10", "before_relaxation": {"source": "a measured one from the Crystallography Open Database", "space_group": "P-1", "cell": {"a": 7.2, "b": 8.009, "c": 11.122, "alpha": 88.64, "beta": 79.5, "gamma": 74.38}, "sites": [["C", "2i", 0.0115, 0.3264, 0.1536], ["C", "2i", 0.0189, 0.1778, 0.8412], ["C", "2i", 0.053, 0.9518, 0.6737], ["C", "2i", 0.098, 0.6494, 0.5873], ["C", "2i", 0.1467, 0.017, 0.7683], ["C", "2i", 0.1609, 0.3575, 0.1124], ["C", "2i", 0.1749, 0.7148, 0.7941], ["C", "2i", 0.1795, 0.7645, 0.6566], ["C", "2i", 0.3414, 0.5712, 0.8163], ["C", "2i", 0.3463, 0.0417, 0.7093], ["C", "2i", 0.3885, 0.7606, 0.5891], ["C", "2i", 0.472, 0.4522, 0.8332], ["C", "2i", 0.486, 0.8689, 0.6564], ["H", "2i", 0.0078, 0.2789, 0.7874], ["H", "2i", 0.0642, 0.0162, 0.5969], ["H", "2i", 0.0832, 0.1992, 0.9086], ["H", "2i", 0.0865, 0.0418, 0.2947], ["H", "2i", 0.1274, 0.4263, 0.5562], ["H", "2i", 0.1784, 0.8595, 0.0344], ["H", "2i", 0.2813, 0.3826, 0.0792], ["H", "2i", 0.3295, 0.1265, 0.6432], ["H", "2i", 0.3815, 0.8055, 0.5059], ["H", "2i", 0.4022, 0.1076, 0.4011], ["H", "2i", 0.4033, 0.0884, 0.7712], ["H", "2i", 0.4232, 0.6433, 0.1532], ["H", "2i", 0.461, 0.1996, 0.2762], ["H", "2i", 0.4705, 0.639, 0.5807], ["O", "2i", 0.0288, 0.2919, 0.4734], ["O", "2i", 0.172, 0.8362, 0.1088], ["O", "2i", 0.1804, 0.8728, 0.8529], ["O", "2i", 0.1806, 0.4834, 0.5949]]}}, "values": {"formation_energy_eV_per_atom": -0.16, "energy_above_hull_meV_per_atom": 315, "cohesive_energy_eV_per_atom": 4.82, "band_gap_eV": 4.68, "gap_is_direct": false, "least_direct_gap_eV": 4.71, "density_g_per_cm3": 1.33, "volume_Å3_per_atom": 9.41, "magnetic_order": "none", "covalent_groups_of_non_metals_per_formula_unit": {"C13H14O4": 1}, "dimensions_of_bonding": 0, "is_polar": false, "nearest_neighbours_Å": {"H–O": 0.97, "C–H": 1.07, "C–C": 1.2, "C–O": 1.23}, "neighbours": {"C1 and C9": "2 C (1 at 1.20 and 1 at 1.46 to 1.47 Å) (178 to 179° apart)", "C2": "2 H at 1.09 and 1.10 Å (107° apart), 1 O at 1.42 Å and 1 C at 1.51 Å (O–C–C 113°)", "C3, C10, C11 and C13": "2 H at 1.09 to 1.10 Å (106 to 110° apart) and 2 C at 1.52 to 1.54 Å (C–C–C 100 to 114°)", "C4": "2 O at 1.23 and 1.31 Å (124° apart) and 1 C at 1.50 Å", "C5 and C7": "1 O at 1.45 to 1.47 Å and 3 C at 1.46 to 1.57 Å", "C6 and C12": "1 H at 1.07 to 1.08 Å and 1 C at 1.20 Å", "C8": "4 C at 1.50 to 1.57 Å", "H1, H2, H3, H4, H7, H8, H9, H10, H11, H12, H13 and H14": "1 C at 1.07 to 1.10 Å", "H5": "1 O at 1.02 Å, facing 1 O at 1.56 Å (O–H···O 176°)", "H6": "1 O at 0.97 Å, facing 1 O at 1.81 Å (O–H···O 168°)", "O1": "1 C at 1.23 Å", "O2 and O4": "1 H at 0.97 to 1.02 Å and 1 C at 1.31 to 1.42 Å", "O3": "2 C at 1.45 and 1.47 Å (110° apart)"}, "lowest_mixture_of_other_formulas": [{"formula": "H2O", "space_group": "R-3", "share_of_atoms": 0.387, "formation_energy_eV_per_atom": -1.067, "structure_is_from": "the Materials Project"}, {"formula": "C", "share_of_atoms": 0.371}, {"formula": "CH4", "space_group": "I-43m", "share_of_atoms": 0.242, "formation_energy_eV_per_atom": -0.258, "structure_is_from": "the Materials Project"}], "energy_above_that_mixture_meV_per_atom": 315}, "measured": ["Measured at 170 K: a = 7.200 Å, b = 8.009 Å, c = 11.122 Å, α = 88.64°, β = 79.50° and γ = 74.38° (Journal of Organic Chemistry, 2006; COD 4021456). The relaxed volume is 3.9% smaller. In the measured cell, the relaxed fractional coordinates put every atom but H within 0.10 Å of its measured place, and every H within 0.25 Å. A measured place of H is often rough, above all where it was found with X-rays, which hardly see H and put it too near the atom that it is bonded to. One C atom's nearest C in the measured crystal lies at 1.18 Å, and in the relaxed one those two lie 1.20 Å apart. Either the calculation or the measurement may be at fault, since published coordinates are often much less sure than the cell."], "notes_on_the_results": {"notes": ["DFT reaches this structure both by itself and after a learned potential has taken the relaxation's first steps. No distortion of lower symmetry was looked for, except any that an order of spins or orbitals brings, so the crystal may be unstable against one.", "The strongest bonds, judged by their lengths, form separate C₁₃H₁₄O₄ groups, and the shortest contact between those is H–O at 1.56 Å. Between atoms other than H it is O–O at 2.57 Å.", "No moments survive from a start with parallel spins.", "The band gap is indirect, from the zone-boundary point k = (0.5, 0.5, 0) to the zone-boundary point k = (0.5, 0, 0). The least direct gap lies at the zone-boundary point k = (0.5, 0.5, 0). Here k is in the reciprocal axes of the conventional cell."]}, "run_times": {"relaxation_and_ground_state": ["The learned potential PET-MAD, first guess at the structure, which DFT may not use (62 atoms): 23 s on 4 vCPUs (Intel Xeon).", "r²SCAN+rVV10 single point, 2 runs (62 atoms, 18 k-points, spin-polarised): 7 to 11 s each on 16 vCPUs.", "r²SCAN+rVV10 relaxation, 4 runs (62 atoms): from 10 s (12 k-points, 11 steps) to 44 s (18 k-points, 15 steps) on 16 vCPUs, summing to 1.9 min.", "r²SCAN+rVV10 single point with band energies, 2 runs (62 atoms, 18 k-points): 9 s (bands at 38 k-points) and 11 s (bands at 54 k-points) on 16 vCPUs (AMD EPYC).", "Together these used 42 vCPU-minutes."]}}